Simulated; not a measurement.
{"formula": "Ba2Mn2S5", "space_group": "P4/mmm", "property": "electric field gradients and quadrupole couplings", "method": {"name": "r²SCAN", "program": "dft", "known_error": "In our tests on 74 crystals, none a known magnet or with a U, 83 quadrupole couplings lay typically 10% from the measured ones, but small ones can be far off, and in four salts with nearly degenerate d orbitals Fe's Mössbauer splittings were mostly 1.6 to 3 times too large."}, "notes": ["The gradients are for atoms at rest. Vzz is the tensor's principal value of largest size. A coupling is the size of eQVzz/h, for the isotope's tabulated quadrupole moment Q (Stone, IAEA, INDC(NDS)-0833, 2021). A site's number counts its element's sites in the structure's order.", "The gradients are those of the magnetic state, whose order, uneven filling of the orbitals or slight distortion can give a site a gradient or an asymmetry that the structure's symmetry forbids. Where it makes a site's atoms differ, the largest is given. An NQR line leaves out the hyperfine field of that order, which would split it.", "The remaining notes are on the crystal's structure and ground state.", "Without a U, r²SCAN can turn an insulating sulfide or selenide with moments into a metal, as r²SCAN did GaV₄S₈ in our tests, though most such metals had no gap in HSE06 either.", "r²SCAN can give a metal moments that are too large, or that the real one lacks, and can choose the wrong order."], "caution": "The crystal's structure or ground state is in some doubt; see the notes after the results.", "structure": {"cell": {"a": 4.759, "c": 9.57}, "sites": [["Ba", "1a", 0, 0, 0], ["Ba", "1b", 0, 0, 0.5], ["Mn", "2h", 0.5, 0.5, 0.2416], ["S", "1c", 0.5, 0.5, 0], ["S", "4i", 0, 0.5, 0.2769]], "relaxed_in": "r²SCAN", "starting_structure": "a calculated one from the Alexandria database"}, "values": {"sites": {"Ba1": {"Vzz_1e21_V_per_m2": 2.1, "asymmetry": 0.0, "isotope": "137Ba", "quadrupole_coupling_size_MHz": 12.0, "highest_NQR_line_MHz": 5.99}, "Ba2": {"Vzz_1e21_V_per_m2": -7.89, "asymmetry": 0.0, "isotope": "137Ba", "quadrupole_coupling_size_MHz": 45.0, "highest_NQR_line_MHz": 22.5}, "Mn": {"Vzz_1e21_V_per_m2": 3.55, "asymmetry": 0.0, "Vzz_axis": "along c (towards a neighbouring S)", "isotope": "55Mn", "quadrupole_coupling_size_MHz": 28.3, "highest_NQR_line_MHz": 8.5}, "S1": {"Vzz_1e21_V_per_m2": 11.3, "asymmetry": 0.0, "isotope": "33S", "quadrupole_coupling_size_MHz": 19.0, "highest_NQR_line_MHz": 9.51}, "S2": {"Vzz_1e21_V_per_m2": 9.47, "asymmetry": 0.42, "isotope": "33S", "quadrupole_coupling_size_MHz": 15.9, "highest_NQR_line_MHz": 8.17}}}, "ground_state": {"method": "r²SCAN", "program": "dft", "energy_above_hull_meV_per_atom": 93, "magnetic_order": "antiferromagnetic", "kind_of_order_is_decided_in_this_method": false}, "notes_on_the_results": {"notes": ["By Löwdin's projections, Mn's d orbitals hold 5.36 electrons, and dxy + dx²−y² − (dxz + dyz)/2 − dz² is +0.02, with z along the axis of Vzz. These counts move charge from anions to cations, so they compare only between sites with like neighbours, and to about 0.03 electron. A positive imbalance makes Vzz more positive, but uneven p orbitals, which aren't counted, often outweigh it.", "At Ba1, Ba2, S1 and S2, a coarser mesh of k-points may change the gradient by up to a quarter, or by 0.04 × 10²¹ V/m² where it is small.", "The remaining notes are on the crystal's structure and ground state.", "The magnetic order is undecided, since the lowest states are too close to rank with confidence."]}, "run_times": {"this_property": ["r²SCAN single point with electric field gradients, 2 runs (18 atoms, spin-polarised): 18 s (256 k-points) and 21 s (484 k-points) on 16 vCPUs (AMD EPYC).", "r²SCAN single point (18 atoms, 256 k-points, spin-polarised): 28 s on 16 vCPUs (AMD EPYC).", "Together these used 18 vCPU-minutes."]}}